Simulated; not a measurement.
{"formula": "Ni4PdAl5", "space_group": "P4/mmm", "property": "plasma frequency and Fermi velocity", "method": {"name": "r²SCAN", "program": "The DFT code and BoltzTraP2 26.3.1", "known_error": "In our tests on 28 metals, its plasma frequencies missed the measured ones by 13% in the median and were mostly too high, most of all in the magnets Fe and FeSn, at 1.7 and 2.6 times the measured."}, "notes": ["BoltzTraP2 interpolated the bands from 1056 irreducible k-points. The sums over the Fermi surface are at 300 K, without spin–orbit coupling. The plasma frequency is Drude's, unscreened. All electrons are taken to have one mean free path λ, which isn't calculated. Correlations that make electrons heavier are left out."], "values": {"plasma_frequency_eV": 6.71, "rms_fermi_velocity_1e5_m_per_s": 7.45, "resistivity_times_mean_free_path_1e-16_ohm_m2": 8.33, "lowest_plasma_frequency_eV": 6.19, "highest_plasma_frequency_eV": 6.95, "resistivity_times_mean_free_path_along_best_axis_1e-16_ohm_m2": 7.78, "resistivity_times_mean_free_path_along_worst_axis_1e-16_ohm_m2": 9.73}, "structure": {"cell": {"a": 2.887, "c": 14.679}, "sites": [["Ni", "2g", 0, 0, 0.2102], ["Ni", "2g", 0, 0, 0.4039], ["Pd", "1a", 0, 0, 0], ["Al", "1d", 0.5, 0.5, 0.5], ["Al", "2h", 0.5, 0.5, 0.1136], ["Al", "2h", 0.5, 0.5, 0.3067]], "relaxed_in": "r²SCAN", "starting_structure": "a calculated one from the Alexandria database"}, "ground_state": {"method": "r²SCAN", "program": "dft", "energy_above_hull_meV_per_atom": 13, "magnetic_order": "none"}, "notes_on_the_results": {"notes": ["The plasma frequency is 6.95 eV in the ab plane and 6.19 along c, with a root mean square of 6.71. On their own k-mesh, these sums have 0.38 states per eV and atom at the Fermi level.", "The resistivity times λ is 7.78 × 10⁻¹⁶ Ω m² in the ab plane and 9.73 along c, with a harmonic mean of 8.33."]}, "run_times": {"this_property": ["r²SCAN single point with band energies (10 atoms, 392 k-points, bands at 77 k-points): 17 s on 4 vCPUs (AMD EPYC).", "r²SCAN single point with band energies, 6 runs (10 atoms, 392 k-points): from 8 s (bands at 180 k-points) to 21 s (bands at 1,056 k-points) on 16 vCPUs (AMD EPYC), summing to 78 s.", "BoltzTraP2, band interpolation and Boltzmann transport, 4 runs (10 atoms, 6 bands): from 9 s (77 irreducible k-points) to 18 s (1,056 irreducible k-points) on 4 vCPUs (AMD EPYC), summing to 52 s.", "Together these used 25 vCPU-minutes."]}}